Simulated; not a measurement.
{"formula": "MgZnSe2", "space_group": "Cm", "property": "point defect", "of": {"defect": "Al on Zn's site", "site": ["Zn", "2a", 0.7483, 0, 0.2495]}, "method": {"name": "r²SCAN+rVV10 supercell at one k-point, searched from several starting structures in PBEsol, corrected for its size, and set against HSE06's band edges", "program": "VASP 6.6.1, with our DFT code for the band edges and the permittivity, and pydefect 0.10.1 for the correction", "known_error": "Twenty donors' levels were 0.15 eV from measured ones on average, but the seven deeper than 0.1 eV were 0.4 off and the worst 1.4; formation energies were 0.5 eV off for Schottky and Frenkel pairs, nearly all in halides, and a like calculation of neutral oxygen vacancies was 0.8 eV off."}, "notes": ["Charges from +1 to −1 were calculated, in a supercell of 48 atoms whose images lie 10.8 Å apart. There, at one mean-value k-point, away from Γ, VASP relaxed eleven defect structures with PBEsol, and then, with r²SCAN+rVV10, the best at each charge that the defect held. A relaxation stops, often at its first step in the second functional, once it is predicted to gain under 4 meV more in the first or 8 meV in the second, and that gain is counted. One that runs out of steps may have up to 50 meV left. The size correction (after Kumagai and Oba) uses a static permittivity of 7.8 to 8.1 by axis. Of two sites it is on the one that is lowest at a charge of +1, by 0.00 eV in PBEsol. Its other charges were started only there, and on another site its levels may differ.", "The remaining notes are on the crystal's structure and ground state.", "The gap in r²SCAN+rVV10 is typically 20 to 30% too narrow, by our tests."], "caution": "Some of these results are doubtful; see the notes after them.", "values": {"host_band_gap_eV": 3.0, "stable_charges": [1, 0], "transition_levels": [{"charges": "+1/0", "above_valence_band_eV": 2.96, "below_conduction_band_eV": 0.04, "kind": "shallow donor"}], "formation_energy_with_fermi_level_at_valence_band_top_eV": {"+1": -1.86, "0": 1.09, "-1": 4.47}, "formation_energy_with_fermi_level_in_mid_gap_eV": -0.37, "growth_for_these_energies": {"favours_the_defect": "most", "chemical_potentials_from_elements_at_0_K_eV": {"Al": -0.1, "Zn": 0.0}, "in_equilibrium_with": ["the phases into which the crystal would decompose, in its place", "elemental Zn", "solid MgSe from the Materials Project", "solid ZnAl₂Se₄ from the Materials Project"]}}, "structure": {"cell": {"a": 13.558, "b": 4.078, "c": 7.106, "beta": 99.82}, "sites": [["Mg", "2a", 0, 0, 0], ["Mg", "2a", 0.2461, 0, 0.7402], ["Zn", "2a", 0.4944, 0, 0.492], ["Zn", "2a", 0.7483, 0, 0.2495], ["Se", "2a", 0.1913, 0, 0.0683], ["Se", "2a", 0.4371, 0, 0.8005], ["Se", "2a", 0.6781, 0, 0.5452], ["Se", "2a", 0.932, 0, 0.3161]], "relaxed_in": "r²SCAN+rVV10", "starting_structure": "a calculated one from the Alexandria database"}, "ground_state": {"method": "r²SCAN+rVV10", "program": "our DFT code", "energy_above_hull_meV_per_atom": 26, "magnetic_order": "none"}, "notes_on_the_results": {"notes": ["Aligned by the mean electrostatic potential, HSE06's valence-band top lies 0.34 eV below r²SCAN+rVV10's, and its conduction-band bottom 0.16 eV above r²SCAN+rVV10's, whose gap is 2.49 eV with the supercell's settings. Unless it is said below, a deep level stays put while those edges move, so its depth changes by that edge's shift.", "The level (+1/0) is shallow: no deeper state of its electron was found by a search that began in PBEsol, and a hydrogen-like model with a calculated band mass of 0.18 free-electron masses binds it by roughly 0.039 eV. No negative state was found to be stable in the gap (though the crossing (+1/−1) lies only 0.17 eV inside the conduction band).", "At a charge of +1, it has 4 Se at 2.41 Å, where Zn had 4 Se at 2.46 Å.", "At a charge of −1 it or the atoms near it can rearrange, but the best such structure that was found misses being stable by 0.38 eV where it comes nearest: it has 3 Se at 2.50 Å and 3 Mg at 2.94 Å, where Zn had 4 Se at 2.46 Å (of which 1 Se is now 3.67 Å away), and lies 1.3 Å off the site.", "These energies put the crystal 26 meV per atom above its competing phases of other formulas, which is within the functional's error, so it is taken as level with them, which narrows the chemical potentials' range or fixes them.", "With the Fermi level less than 1.86 eV above the valence-band top its energy is below zero, so it would form until it had pushed the Fermi level back.", "Only the nearest neighbours are listed, so longer bonds may be left out. HSE06 often makes so wide a gap too narrow, by a few tenths of an eV or, in the widest, by over 2 eV, so levels may lie further from one edge or both than is given, and one just inside the true gap may be missed. The edges' error also passes into the formation energies of charged states, and of those with a shallow or localised carrier.", "Another form of this crystal is 2 meV per atom lower, so this one may be unstable to a distortion that this supercell can't hold."]}, "run_times": {"this_property": ["Our DFT code, r²SCAN single point, 2 runs (8 atoms): 10 s (60 k-points) and 20 s (225 k-points) on 4 vCPUs (AMD EPYC).", "Our DFT code, r²SCAN single point with band energies, 3 runs (8 atoms): from 9 s (60 k-points, bands at 5 k-points) to 26 s (96 k-points, bands at 4 k-points) on 4 vCPUs, summing to 60 s.", "Our DFT code, HSE06 single point (8 atoms, 64 k-points): 33 s on 16 vCPUs (AMD EPYC).", "Our DFT code, r²SCAN DFPT Γ-point phonons, permittivity and Born charges with their ground state (8 atoms, 80 k-points, further k-points of its own for the field's response): 43 s on 16 vCPUs (AMD EPYC).", "pydefect, finite-size charge corrections, 10 runs: 2 to 3 s each on 4 vCPUs, summing to 23 s.", "Its runs, timed or not, include those on the perfect crystal, and any on an element, but not those behind its hull of competing phases."]}}